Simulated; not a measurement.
{"film": "amorphous In–Ga–Zn oxide (In:Ga:Zn = 1:4:1)", "defect": "one H in an oxygen vacancy", "method": "Plane-wave PAW DFT in VASP 6.6.1, with the potentials In_d, Ga_d_GW, Zn, O and H, at 450 eV, in a periodic amorphous cell of about 72 metal atoms, made self-consistent at the one k-point (¼, ¼, ¼). Each run begins with a rough one in PBEsol, which in a charged cell gives a BRMIX warning, as it starts from neutral atoms. Every run is a single point at a structure that r²SCAN relaxed in our DFT code, in a cell that a learned potential had quenched. A defect's structure is a minimum from a search about one site. It needn't be the lowest there, nor its charge the stable one. The cell has one defect for about 100 O, and a uniform background cancels any charge. Its O are matched to the perfect film's by the least movement, which also names any vacant site, and a distance from the defect is from the nearest of that site and its H. r²SCAN and LAK are meta-GGAs, and HSE06 is a screened hybrid. A shift is a core electron's binding energy, as XPS sees it, less its element's mean in the perfect cell. An initial-state shift has no hole, and is that of the depth of r²SCAN's 1s level, for the metals too. A shift with the hole comes from the cost in total energy of taking an electron from one atom's O 1s, In 3d, Ga 2p or Zn 2p shell and out of the cell, while the valence electrons relax, without spin, and the atoms and the other core electrons are held. That cost less the 1s level's depth is set against its mean over eight O, or two atoms of that metal, drawn at random from the perfect cell, and the difference is added to the initial-state shift. A defect's cell is aligned with the perfect one on the levels of the half of the atoms that lie furthest from the defect. The atoms described are any hydroxyl's O, the nearest metal to any H on metal and, where electrons are trapped, the nearby metal or pair of metals whose spheres gain most s electrons in r²SCAN. Beside an H, those must also match the metals that hold the electrons in our DFT code. If that leaves no O or no metal, the most changed one is added, which is that within 4 Å whose 1s level the defect moves most, up or down. In, Ga and Zn count as bonded to O within 2.65, 2.35 and 2.5 Å, and to H within 2.45, 2.2 and 2.25, and H to O within 1.3.", "film's_making": "The film is modelled by 8 cubic, periodic and stoichiometric cells of 174 atoms, with no surface and no hydrogen of their own. A learned potential cooled each from a melt, at 10 K/ps from 1,900 to 700 K, at no pressure. r²SCAN relaxed the cells to zero pressure, though a cube keeps a shear stress of about 1 GPa, and aged them: it put a vacancy (neutral, and +2) or a proton at each O, or a hydride beside each metal atom, relaxed, undid that and relaxed again, and kept any form that was over 0.04 eV lower with no O–O or metal–metal bond. A wider search can still find lower ones. A sputtered or ALD film isn't made so, and its structure may differ.", "known_errors": "An initial-state shift can have the wrong sign beside a defect: in our first 450 or so defects, r²SCAN's hole added 0.4 to 1.0 eV at a hydroxyl, and took 0.3 to 1.0 eV from a metal with trapped electrons, 0.2 ± 0.1 from a hydride's metal and 0.1 ± 0.2 from an O beside a vacancy. Beside a charged defect that was alone, with no free carriers, the shifts would be roughly 0.2 eV higher for each positive charge and lower for each negative one, which can be 100% of them, and that isn't added. The few drawn atoms leave the zero of the shifts with a hole unsure by about 0.04 eV, or 8% of a shift of 0.5 eV. In five defects' cells, a cutoff of 600 eV or four k-points moved r²SCAN's shifts by at most 0.01 eV, or 2% of their mean size. Between gases, such shifts were within about 5% of those of PySCF with all electrons, though each metal had only two or three gases. No larger cell was tried, and no second code has repeated a film.", "lab_check": "Against hydroxyls' measured O 1s shifts in eight crystalline hydroxides and oxyhydroxides, r²SCAN's were 14% (0.16 eV) off on average, mostly too small, which passes our bar of 25%. LAK's and HSE06's were 12% off. In amorphous InGaZnO₄, ZnGa₂O₄ and ZnAl₂O₄, seven separations of O 1s from a metal's line, less the same in that metal's own oxide, were 92% (0.23 eV) off in r²SCAN, which misses that bar, though the sources themselves scatter by 0.1 to 0.3 eV. The shifts of metal–metal bonds in GaSe and InSe had the right sign and were 33% too small, but are too few for a test. No shift at a vacancy or a hydride was checked.", "series": "XPS shifts: single H atoms in oxygen vacancies in amorphous In–Ga–Zn oxide (In:Ga:Zn = 1:4:1)", "cell": {"name": "cell 2, site 75", "atoms_with_no_defect": "In12 Ga48 Zn12 O102", "side_Å": 12.82, "film's_density_g/cm³": 5.53}, "charge": "+1", "hydrogen_is": "H on metal", "metals_about_the_vacant_site_in_the_perfect_film": "InGa2", "atoms_within_4_Å_of_the_defect_or_described_below,_by_their_numbers_in_this_cell,_xyz_in_Å": "the vacant site: -0.33 0.29 -0.70; H 173: 0.00 0.00 0.00; Ga 27: -1.63 -0.50 -0.03; Ga 46: 1.33 -0.59 -0.89; O 101: -2.15 0.03 -1.74; In 11: -0.42 1.62 -2.51; O 146: 1.26 0.32 -2.50; O 114: 0.68 2.63 -1.08; O 88: -1.49 -2.16 0.60; O 126: 2.65 0.56 -0.30; O 148: 0.80 -2.29 -1.31; O 112: -2.71 0.72 0.75; O 143: 0.94 0.21 2.97; O 119: 1.54 -2.62 1.10; Ga 37: -0.05 -3.34 0.27; Zn 65: 0.97 -1.77 2.71; Ga 55: 2.45 2.14 -1.39; In 6: -3.39 1.82 -0.91; O 124: -2.26 2.79 -2.38; Ga 54: -2.55 -0.54 -3.48; O 98: -1.62 0.92 -4.23; O 96: -1.67 3.43 1.23; In 9: 0.09 4.11 0.27", "atoms": [{"line": "O 1s of atom 101", "is": "the most changed O within 4 Å", "neighbours_(and_how_many_O_each_metal_has)": "Ga at 1.86 Å (3 O), Ga at 1.87 Å (4 O), In at 2.33 Å (5 O), In at 2.47 Å (6 O)", "from_the_defect_Å": 2.11, "in_the_perfect_film": "Ga at 1.81 Å (4 O), Ga at 1.87 Å (4 O), In at 2.22 Å (5 O)", "moved_from_there_Å": 0.88, "initial-state_shift_in_r²SCAN_eV": 0.83, "of_which_the_change_from_the_perfect_film_eV": 0.8, "shift_with_the_hole_eV": {"r²SCAN": 0.7, "LAK": 0.7, "HSE06": 0.73}}, {"line": "Ga 2p of atom 46", "is": "the nearest metal to an H on metal", "neighbours": "O at 1.83, 1.85 and 1.86 Å; H at 1.70 Å; nearest metal Ga at 2.99 Å", "from_the_defect_Å": 1.7, "in_the_perfect_film": "O at 1.84, 1.84, 1.86 and 1.89 Å; nearest metal Ga at 2.92 Å", "moved_from_there_Å": 0.15, "initial-state_shift_in_r²SCAN_eV": 0.85, "of_which_the_change_from_the_perfect_film_eV": 0.67, "shift_with_the_hole_eV": {"r²SCAN": 0.66, "LAK": 0.67, "HSE06": 0.72}}], "other_atoms_within_4_Å": {"columns": "the atom (and its neighbours), its distance from the defect in Å, its initial-state shift in r²SCAN, and the change in that from the perfect film, in eV", "rows": ["Ga 27 (3 O and 1 H, was 4 O) 1.66 0.64 0.94", "In 11 (6 O) 2.25 0.05 0.37", "O 146 (In2Ga, was In2Ga2) 2.41 0.15 0.28", "O 114 (In2Ga) 2.58 -0.19 0.47", "O 88 (InGa2) 2.69 0.38 0.16", "O 126 (Ga3) 2.73 0.45 0.34", "O 148 (Ga3) 2.76 0.52 0.11", "O 112 (In2Ga) 2.82 0.16 0.49", "O 143 (Ga2Zn) 3.13 0.16 0.00", "O 119 (Ga2Zn) 3.23 0.30 0.10", "Ga 37 (5 O) 3.36 0.21 0.02", "Zn 65 (4 O) 3.38 0.37 -0.02", "Ga 55 (4 O, was 5 O) 3.41 -0.17 0.31", "In 6 (5 O) 3.42 0.66 0.30", "O 124 (In2GaZn) 3.58 0.16 -0.08", "Ga 54 (4 O) 3.65 0.46 0.31", "O 98 (In2Ga2) 3.81 0.28 -0.07", "O 96 (In2Ga) 3.92 -0.86 0.08", "In 9 (6 O) 3.96 -0.35 0.08"]}, "initial-state_shifts_in_r²SCAN_of_the_cell's_101_O": {"mean_change_from_the_perfect_film_of_the_12_within_4_Å_eV": 0.22, "greatest_eV": {"here": 1.21, "at_the_same_sites_in_the_perfect_film": 1.29}, "number_over_+0.8_eV": {"here": 2, "at_the_same_sites_in_the_perfect_film": 1}}, "rough_addition_to_the_shifts_beside_the_defect_if_it_were_alone,_with_no_background_or_free_carriers,_as_a_point_charge_in_the_film's_calculated_static_permittivity_eV": 0.22, "mean_seconds_for_one_hole_on_16_vCPUs,_with_the_last_two_starting_from_r²SCAN's_orbitals": {"the start in PBEsol": 185, "r²SCAN": 311, "LAK": 276, "HSE06": 2012}, "run_times": ["r²SCAN ground state, with core levels and field gradients, in VASP, 2 runs (174 atoms): 486 to 726 s each on 16 vCPUs (AMD EPYC).", "single points with a core hole in r²SCAN, then LAK, then HSE06, in VASP, 2 runs (174 atoms): 2,547 to 3,028 s each on 16 vCPUs (AMD EPYC, Intel Xeon).", "LAK ground state, with core levels and field gradients, in VASP (174 atoms): 1,354 s on 16 vCPUs (AMD EPYC).", "HSE06 ground state, with core levels and field gradients, in VASP (174 atoms): 3,024 s on 16 vCPUs (Intel Xeon)."]}